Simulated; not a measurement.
{"title": "A matched pair for the selective deposition of Ru: Ru(PhEt)(Et-chd), with hexyne as the inhibitor, on Ru(0001) and on SiOCH", "precursor": "Ru(PhEt)(Et-chd) [(1-ethyl-1,4-cyclohexadiene)(ethylbenzene)ruthenium]", "inhibitor": "hexyne [3-hexyne]", "co-reactant": "H₂ [hydrogen]", "series": ["Selective deposition: each precursor, after hexyne [3-hexyne], on two surfaces. The first is bare Ru(0001), and the second is methylated amorphous SiO₂ (a model of SiOCH), with 2.8 Si–CH₃ and 1.4 OH per nm²", "Selective deposition: Ru(PhEt)(Et-chd) [(1-ethyl-1,4-cyclohexadiene)(ethylbenzene)ruthenium], after each inhibitor, on two surfaces. The first is bare Ru(0001), and the second is methylated amorphous SiO₂ (a model of SiOCH), with 2.8 Si–CH₃ and 1.4 OH per nm²"], "method": "Plane-wave PAW DFT, on periodic slabs. Learned potentials quenched any glass and proposed the poses and paths, and r²SCAN+rVV10 refined the lowest, so it gives the structures, bond lengths and charges. The other functionals' energies are single points on those structures, with hybrids only where the slab has a gap. A lower pose or path may exist, and only a few sorts of first reaction were searched. On a layer those were up to three sorts at what is left of the surface, and one attack on the inhibitor.", "known_errors": "Such calculations failed our test of whether they predict a measured selectivity. A kinetic rule, which we fixed beforehand, turned their energies into a call of growth on one surface, on the other, or with no selectivity. It was right for 22 of 50 published cases (44%), where always saying “no selectivity” is right for 25. Of the 25 selective cases it got 6 and had 3 backwards, and it called 9 of the other 25 selective. Where all the functionals agreed it was right for 19 of 38. On 24 further cases it got 11, as does that same guess. This tests the slabs, the energies and that rule together, and says nothing of any one energy's accuracy. The simpler comparisons of rates that are given here weren't tested themselves, and neither they nor the methods' agreement should be read as a forecast of whether or where a film grows. Each surface is one small, ideal patch, which is taken to stay as it is. A rate is that of the most reactive site that was found, however scarce, so a face with few such sites can seem as reactive as one with many. Steps, grain boundaries, dirt, later reactions, the precursor's decomposition in the gas and the growth of nuclei are left out, so a ratio of first steps' rates isn't a film's selectivity. This method's transition states missed our check against measurements: r²SCAN+rVV10 put 18 of 19, mostly of small molecules on silicon and metals, lower against the gas than experiments do, and was off by 0.38 eV on average (76% of their mean size, or 3.7 decades in a rate at 250 °C), and rev-vdW-DF2 by 0.30 eV (59%). A second check judged r²SCAN+rVV10's mean errors by pass marks that we fixed beforehand. Its measurements are mostly of small molecules, and its desorptions mostly of weakly bound ones, near 200 K. The 55 free-energy barriers to desorption from metals were 22% off, mostly too high, which passes, but is no better than guessing one value for all (rev-vdW-DF2 was 30% off, mostly too low, and misses). Without Au and Ag r²SCAN+rVV10's error is 32%, which would miss. The 31 on bare oxides and graphite were 18% off, which passes (rev-vdW-DF2 was 29% off, and misses). The 20 prefactors of desorption were 1.5 decades off, mostly too high, which only just passes, but is no better than guessing one value for all. The 16 free-energy barriers to a first reaction on metals were 26% off, mostly too low, which misses (rev-vdW-DF2 was 26% off, mostly too low, and misses). The 14 free-energy barriers to a layer's decomposition on metals were 51% off, mostly too high, which misses, and is no better than guessing one value for all (rev-vdW-DF2 was 50% off, and misses). The worst was four times too high, in a perfect layer that left its fragments no free site, and 3 more layers gave no value. The 10 chances that a precursor reacts at a collision were 4.2 decades off, too high in 8, which misses, and is no better than guessing one value for all (rev-vdW-DF2 was 4.0 decades off, too high in 8, and misses). About half of those references are our estimates from the dose that saturates a face, whereas the calculation is for its best site. The 12 chances that H₂ or CH₄ reacts at a collision with a metal were 1.6 decades off, too high in 12, which passes (rev-vdW-DF2 was 1.0 decades off, too high in 10, and passes). The 43 full layers' densities were 27% off, which misses. On metals the outcome was right for 42 of 43 molecules that react on heating, and 18 of 27 that leave whole, which misses. Another 5 of its slowest cases hadn't ended. No rate was checked for a precursor of Mo, Ru or Hf, on a native oxide, or for any precursor on a layer. The SiOCH slab may not be in its lowest form. ", "definitions": "Energies are electronic ones, in eV, with no zero-point term. A binding energy, a top and a reaction energy count from the surface and the molecule apart, and are negative where they lie lower. A reaction's top is its highest saddle, or what stands in for one, and its products may lie higher still. Its barrier is that top above the whole molecule's bound state, as it's given. No barrier was searched between that state and the gas or a path's start, so the desorption barrier is taken as the binding's size. A reaction's values are those of the site where its path was followed, and its product may lie lower at another. A table of the fastest reaction's rates takes each method's own fastest at each temperature. But on a layer each reaction's way in from the gas was followed too, and gives the top where it's the harder step. A layer's loss counts from the intact layer, with any co-reactant apart. It's that of one of the better-held molecules, so a weaker one may go sooner, and the last ones later. A method that has no value for it is given r²SCAN+rVV10's in the fates. Those and the uptakes are a freshly dosed layer's, before any co-reactant. A star marks what is bound to the surface, and ·H a molecule or ligand that has taken up a hydrogen.", "rates": {"about": "Rates are by transition-state theory, from each named method's energies on r²SCAN+rVV10's structures, with a value for each temperature. The spread is the range of the methods' logarithms. rev-vdW-DF2 and optB88-vdW are close kin, so their agreement shows little. Gases are ideal, with their translation, rigid rotation, symmetry number and spin. Calculated vibrations are r²SCAN+rVV10's harmonic ones, of the whole molecule and of the surface's light atoms that it engages. A small imaginary one counts as real, and any under 50 cm⁻¹ is raised to that. Estimated vibrations come from a rule of ours, which turns a gas's rigid motions into soft vibrations and is fitted to calculated ones, so their prefactors are only typical ones. On 919 calculated states, most of them outside that fit, it misses the free energy's thermal part by 12% on average (about 13-fold in a rate at 280 °C), and by far more with bulky ligands, so it's shifted to match a like calculated state where there is one. For a bulky precursor that is bonded or reacting on an insulator's layer, that shift instead comes from fits of ours to how tightly its structure is held, made on about 4,000 calculated states. With each face left out in turn, they miss those states' thermal part by 5% on average (about threefold in a rate at 250 °C). They're less sure in the most crowded states, and at a top that is no saddle. On a conductor's layer the same fits are used, and are less sure, since they were made on insulators. They're corrected there by half of their mean miss on the clean face, for that precursor or else for others. Every site is taken to cover 0.2 nm², to match the calculated one, to ignore its neighbours and to trap each molecule that strikes it while it's empty. Desorption follows from that by detailed balance. “At once” marks a constant over kT/h, about 10¹³ s⁻¹, where this theory fails and no spread is given. A reaction's rate is how fast an unreacted site is converted for good, if that were its only reaction. A product can fall back until its by-product leaves, or until a further step uses it up, which is assumed to take a second. Only the time that a site spends unreacted is counted, so a rate can exceed that step's. A layer's group that leaves as a molecule counts as lost only once it's in the gas. An H atom that splits off an arriving molecule on a metal is assumed not to return. The rate includes the wait for a molecule, so it can't exceed the collisions, and methods that all reach that limit may still differ on the barrier. Tunnelling, other conformers and a weakly bound molecule's free gliding are left out, so the spread isn't the whole error. These are single steps on an ideal face, and not rates of growth.", "celsius": [150, 250, 350], "pressures_Pa": {"precursor": 10, "inhibitor": 100, "co-reactant": 100}}, "surfaces": {"Ru(0001)": {"is": "bare Ru(0001)", "work_function_eV": {"r²SCAN+rVV10": 5.15}}, "SiOCH": {"is": "methylated amorphous SiO₂ (a model of SiOCH), with 2.8 Si–CH₃ and 1.4 OH per nm²", "note": "This is one patch of 1.5 nm² of one glass, whose sites differ from each other and from other patches'. It has strained small rings, and hollows about 5 Å deep. Its methyls are all on top, where a real low-k film also has them inside, and often pores.", "slab's_band_edges_from_the_vacuum_eV": {"r²SCAN+rVV10": {"highest_filled": -7.73, "lowest_empty": -1.43}, "HSE06-D3(BJ)": {"highest_filled": -8.57, "lowest_empty": -1.24}}}}, "precursor_on_the_clean_surfaces": {"Ru(0001)": {"cell": "1.01 nm², 64 atoms before the gas, 3×3 k-points and 510 eV", "doubts": ["Some of these results are doubtful; see the notes after them."], "whole_molecule": {"shortest_distances_Å": {"its Ru to the face's Ru": 2.38, "its C to the face's Ru": 2.14}, "its_most_stretched_bond": "Ru–C, by 91%", "bader_charge_of_the_bound_molecule_e": -0.54, "binding_energy_eV": {"r²SCAN+rVV10": -3.4, "rev-vdW-DF2": -2.82, "optB88-vdW": -2.79, "spread": "0.61 eV (18%)"}, "vibrations": "calculated", "desorption": {"log10_prefactor_per_second_at_250_C": 18.6, "log10_rate_constant_per_second": {"r²SCAN+rVV10": [-23.3, -15.2, -9.8], "rev-vdW-DF2": [-16.3, -9.6, -5.1], "optB88-vdW": [-16.0, -9.3, -4.9], "spread": [7.3, 5.9, 4.9]}}}, "fastest_reaction_by_r²SCAN+rVV10_at_250_C": {"equation": "Ru(PhEt)(Et-chd) → Ru(PhEt)* + Et-chd*", "doubts": ["Some of these results are doubtful; see the notes after them."], "sort": "scission of its Ru–Et-chd bond", "lengths_at_its_top_Å": {"Ru–C, parting": 2.86}, "bader_charge_of_the_gas's_atoms_at_its_end_e": -0.43, "reaction_energy_eV": {"r²SCAN+rVV10": -4.92, "rev-vdW-DF2": -4.2, "optB88-vdW": -4.24, "spread": "0.72 eV (15%)"}, "vibrations": "calculated", "log10_prefactor_per_second_at_250_C": 14.5, "notes_on_the_results": {"doubts": ["Its saddle is that of one stage of the reaction, and wasn't joined to the reactants and the product, so a higher one may lie on the way.", "On its path the molecule comes near its periodic image, so the values include that contact."]}}, "notes_on_the_results": {"doubts": ["The bound molecule comes within 2.3 Å of its periodic image, so its energy includes that contact.", "The bound molecule has a bond far longer than in the gas (Ru–C, by 91%), so it's only loosely called whole. Its binding, and the barriers that count from it, are those of a molecule that has already opened or partly come apart."]}}}, "inhibitor_on_the_clean_surfaces": {"Ru(0001)": {"cell": "1.01 nm², 64 atoms before the gas, 3×3 k-points and 510 eV", "whole_molecule": {"shortest_distances_Å": {"its C to the face's Ru": 2.1}, "its_most_stretched_bond": "C–C, by 18%", "bader_charge_of_the_bound_molecule_e": -0.62, "binding_energy_eV": {"r²SCAN+rVV10": -3.57, "rev-vdW-DF2": -3.21, "optB88-vdW": -3.04, "spread": "0.53 eV (15%)"}, "vibrations": "calculated", "desorption": {"log10_prefactor_per_second_at_250_C": 18.8, "log10_rate_constant_per_second": {"r²SCAN+rVV10": [-23.7, -15.5, -10.0], "rev-vdW-DF2": [-19.3, -12.0, -7.1], "optB88-vdW": [-17.3, -10.4, -5.7], "spread": [6.4, 5.1, 4.3]}}}, "fastest_reaction_by_r²SCAN+rVV10_at_250_C": {"equation": "hexyne → C₆H₉* + H*, by C–H scission", "doubts": ["Some of these results are doubtful; see the notes after them."], "sort": "scission of one of its C–H bonds", "lengths_at_its_top_Å": {"C–H, parting": 1.59}, "bader_charge_of_the_gas's_atoms_at_its_end_e": -0.98, "reaction_energy_eV": {"r²SCAN+rVV10": -3.83, "rev-vdW-DF2": -3.44, "optB88-vdW": -3.21, "spread": "0.62 eV (16%)"}, "vibrations": "calculated", "log10_prefactor_per_second_at_250_C": 13.2, "notes_on_the_results": {"doubts": ["By r²SCAN+rVV10 at 250 °C its H could return within a second, so its rate holds only if that H is carried off.", "Its reaction energy is that of a lower form of the product, to which no way was calculated."]}}}}, "inhibitor_layers": {"Ru(0001)": {"form": "a layer of C₆H₉ from hexyne, held by C–Ru bonds (hexyne → C₆H₉* + ½ H₂)", "molecules_in_the_cell": 5, "molecules_per_nm2": 3.2, "height_Å": 4.8, "bonds_to_the_face": {"C–Ru": {"for_each_molecule": 6.4, "mean_Å": 2.18}}, "share_of_the_face_hidden_from_above": 0.94, "widest_opening_from_above_Å": 0.9, "widest_opening_with_one_missing_Å": 1.8, "energy_of_adding_the_first_eV": {"r²SCAN+rVV10": -3.16, "rev-vdW-DF2": -2.88, "optB88-vdW": -2.71, "spread": "0.45 eV (14%)"}, "loss_by_H₂": {"equation": "C₆H₉* + H₂ → hexyne + H*", "doubts": ["Some of these results are doubtful; see the notes after them."], "note": "Its top isn't given, as no sound one was located.", "reaction_energy_with_the_by_product_in_the_gas_eV": {"r²SCAN+rVV10": 1.73, "rev-vdW-DF2": 1.53, "optB88-vdW": 1.47, "spread": "0.26 eV (15%)"}, "vibrations": "calculated", "log10_rate_per_molecule_per_second": {"r²SCAN+rVV10": [-13.5, -7.6, -4.6], "rev-vdW-DF2": [-9.5, -5.5, -3.0], "optB88-vdW": [-8.5, -4.9, -2.5], "spread": [5.0, 2.7, 2.1]}, "notes_on_the_results": {"doubts": ["One of its bonds parts where no saddle was located, so its saddle is that of another stage.", "The layer is crowded, in that its weakest molecule gains 1.7 eV less than a lone one in r²SCAN+rVV10. Any one molecule's loss can relieve that, so a fast loss may only thin the layer."]}}}, "SiOCH": {"no_layer": "No layer was built, since by r²SCAN+rVV10 the whole molecule leaves within a second even at 100 °C, and no reaction that was found would leave a lasting product within an hour at 1 kPa and up to 400 °C."}}, "precursor_on_a_full_layer": {"Ru(0001)": {"cell": "1.57 nm², with 175 atoms in the slab and its layer, 2×2 k-points and a cutoff of 510 eV", "not_searched": ["No attack on the inhibitor was searched, since none of the usual sorts suits it and this precursor."], "whole_molecule": {"shortest_distances_Å": {"its H to an inhibitor's H": 2.05}, "height_of_its_Ru_above_the_undisturbed_layer's_highest_heavy_atom_Å": 2.9, "bader_charge_of_the_bound_molecule_e": 0.01, "binding_energy_eV": {"r²SCAN+rVV10": -0.8, "rev-vdW-DF2": -0.67, "optB88-vdW": -0.96, "spread": "0.29 eV (36%)"}, "vibrations": "estimated", "desorption": {"log10_prefactor_per_second_at_250_C": 19.1, "log10_rate_constant_per_second": {"r²SCAN+rVV10": [10.9, 12.5, "at once"], "rev-vdW-DF2": [12.4, "at once", "at once"], "optB88-vdW": [8.9, 10.9, 12.2], "spread": [3.5, null, null]}}}}}, "precursor_on_a_layer_with_one_molecule_missing": {"Ru(0001)": {"cell": "1.57 nm², with 160 atoms in the slab and its layer, 2×2 k-points and a cutoff of 510 eV", "not_searched": ["No attack on the inhibitor was searched, since none of the usual sorts suits it and this precursor."], "whole_molecule": {"shortest_distances_Å": {"its H to an inhibitor's H": 2.1}, "height_of_its_Ru_above_the_undisturbed_layer's_highest_heavy_atom_Å": 3.0, "bader_charge_of_the_bound_molecule_e": 0.0, "binding_energy_eV": {"r²SCAN+rVV10": -0.69, "rev-vdW-DF2": -0.58, "optB88-vdW": -0.86, "spread": "0.28 eV (41%)"}, "vibrations": "estimated", "desorption": {"log10_rate_constant_per_second": {"r²SCAN+rVV10": [12.2, "at once", "at once"], "rev-vdW-DF2": ["at once", "at once", "at once"], "optB88-vdW": [10.2, 11.9, 13.1]}}}}}, "comparison": {"about": "These are calculated steps on ideal slabs, and no forecast of whether or where a film grows, even where the methods agree. A rule that we built on such steps called 22 of 50 published cases of selective deposition rightly (44%), where always saying “no selectivity” gets 25. What follows comes from the same states as the rates above. The precursor's uptake is how often an empty site gains it for at least a second. Where the bound molecule stays that long, every collision is assumed to count, less any that a calculated saddle before that state turns back. Otherwise it's the collisions times the chance of its likeliest reaction that leaves its central atom there. It has a range where a product can fall back or carry that atom off, or where the whole molecule, if it ignored its neighbours, would fill most sites but leaves within a second, as the further step that uses that state up takes a second or no time. Where r²SCAN+rVV10 has a by-product leave within that second, its calculated exit is the further step, and gives no range. By our own criterion the inhibitor stays where a lone molecule takes the layer's form within 100 s at 100 Pa, and then can't return to the gas within a second. A form that loses an H to a metal, or an acidic one to a bare metallic nitride's N or a metal's adsorbed O (whose hop to the metal is assumed), stays instead unless it's over 0.2 eV uphill in free energy, with that H adsorbed or gone as H₂ at 0.1 Pa, and always where we lack the H's energy. The layer is then taken to be complete, unless heat removes one of its molecules, or takes one over the top of a scission on a metal (other than a β hydrogen's), within a second, which may only thin it, and the precursor then has no rate. Nor has it where a form that wouldn't last crosses such a top, or loses one of two fragments other than H, sooner than it returns to the gas. Otherwise, where no form stays the surface is taken to be clean, though a few molecules may still break there, and where only another form does, whose layer wasn't calculated, the precursor has no rate. A layer is full by our own cut-off on what a further molecule gains, and a missing molecule's site is as it was before the inhibitor came. Further bonds, cross-links and reactions of a molecule's leftover ligands are left out, and only a few sorts of loss were searched. A form that has given off a by-product is assumed not to return, though on a hydroxylated oxide it might, by taking a neighbouring OH's proton.", "the_inhibitor's_fate": {"Ru(0001)": {"note": "These leave out its decomposition, which has no calculated rate.", "r²SCAN+rVV10": ["stays unless it decomposes", "stays unless it decomposes", "stays unless it decomposes"], "rev-vdW-DF2": ["stays unless it decomposes", "stays unless it decomposes", "stays unless it decomposes"], "optB88-vdW": ["stays unless it decomposes", "stays unless it decomposes", "stays unless it decomposes"]}, "SiOCH": {"r²SCAN+rVV10": ["reacts too slowly to stay", "reacts too slowly to stay", "reacts too slowly to stay"], "rev-vdW-DF2": ["reacts too slowly to stay", "reacts too slowly to stay", "reacts too slowly to stay"], "optB88-vdW": ["reacts too slowly to stay", "reacts too slowly to stay", "reacts too slowly to stay"], "HSE06-D3(BJ)": ["reacts too slowly to stay", "reacts too slowly to stay", "reacts too slowly to stay"], "ωB97M-V": ["reacts too slowly to stay", "reacts too slowly to stay", "reacts too slowly to stay"]}}, "log10_of_the_precursor's_uptake_on_Ru(0001)_over_that_on_SiOCH": {"without the inhibitor": {"r²SCAN+rVV10": ["11.9 to 14.0", "10.9 to 15.0", "10.1 to 15.8"], "rev-vdW-DF2": ["13.2 to 15.8", "11.9 to 16.6", "11.0 to 17.1"], "optB88-vdW": ["8.7 to 10.7", "8.3 to 12.4", "7.9 to 13.6"], "spread": [5.1, 4.2, 3.5]}}, "at_250_C": {"the inhibitor": "By r²SCAN+rVV10, on Ru(0001) the inhibitor stays unless it decomposes, and on SiOCH it reacts too slowly to stay. On Ru(0001) one more molecule would still lower the free energy, by about 0.1 eV, so a real layer may be denser, and may block better. On Ru(0001) no rate is given for the layer's loss by heat. The film's own surface is like Ru(0001), so in this model further doses of the inhibitor would fare on the film as they do there.", "without the inhibitor": "By r²SCAN+rVV10, on Ru(0001) the precursor binds by 3.4 eV and stays, and is assumed to be taken up at every collision, which is an upper limit, as any barrier on its way in is left out. On Ru(0001) its bound state already has a bond far longer than in the gas, and so is partly reacted. On SiOCH the precursor is taken up by reacting (O–H* + Ru(PhEt)(Et-chd) → O–Ru(PhEt)(Et-chd·H)* (one of its paths)), at under 10^-10 s⁻¹, or at about 10^-7 s⁻¹ if the product of another path (O–H* + Ru(PhEt)(Et-chd) → O–Ru(Et-chd)(PhEt·H)*), which can fall back, is used up at once. On SiOCH that reaction may have an easier way than the one that is given, so the rate may be too low. On SiOCH the uptake leaves out one more reaction, which has no sound top, and is probably slower. Its calculated uptake is at least tenfold faster on Ru(0001) by all 3 methods."}}, "run_times": {"about": "Measured hours of all the calculations that this pair draws on, most of which other records share. A card is a GPU.", "programs": ["dft", "dft", "PET-MAD-S 1.6.0", "dft-python", "simple-dftd3 1.7"], "r²SCAN+rVV10": {"core_hours": 1354.94, "card_hours": 1.6}, "rev-vdW-DF2": {"core_hours": 113.37}, "optB88-vdW": {"core_hours": 127.48}, "HSE06-D3(BJ)": {"core_hours": 0.08, "card_hours": 0.11}, "ωB97M-V": {"core_hours": 0.21, "card_hours": 0.24}, "searches, and other runs": {"core_hours": 537.01, "card_hours": 0.19}}}